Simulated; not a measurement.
{"formula": "SrIn2O4", "space_group": "Pnma", "property": "point defect", "of": {"defect": "F on O's site", "site": ["O", "4c", 0.4773, 0.25, 0.2828]}, "method": {"name": "HSE06 supercell at one k-point, with the atoms relaxed from where r²SCAN left them after a search in PBEsol, and corrected for its size, with r²SCAN's changes of energy in a larger supercell of 168 atoms", "program": "VASP 6.6.1, with our DFT code for the band gap and the permittivities, and pydefect 0.10.1 for the correction", "known_error": "Twenty donors' levels were 0.13 eV from measured ones on average, but the eight deeper than 0.1 eV were 0.3 off and the worst 1.2; those tests had no larger supercell and no relaxation in the hybrid."}, "notes": ["Only the nearest neighbours are listed, so longer bonds may be left out. An element's sites are numbered in the order in which the structure lists them.", "The remaining notes are on the crystal's structure and ground state.", "The gap in r²SCAN is typically 20 to 30% too narrow, by our tests."], "caution": "Some of these results are doubtful; see the notes after them.", "values": {"host_band_gap_eV": 3.48, "stable_charges": [1, 0], "further_charges_may_be_stable": true, "transition_levels": [{"charges": "+1/0", "above_valence_band_eV": 3.46, "below_conduction_band_eV": 0.02, "kind": "shallow donor"}]}, "structure": {"cell": {"a": 9.85, "b": 3.276, "c": 11.531}, "sites": [["Sr", "4c", 0.2442, 0.25, 0.1526], ["In", "4c", 0.0695, 0.25, 0.3887], ["In", "4c", 0.0812, 0.25, 0.8939], ["O", "4c", 0.0805, 0.25, 0.5745], ["O", "4c", 0.2933, 0.25, 0.8334], ["O", "4c", 0.3792, 0.25, 0.5211], ["O", "4c", 0.4773, 0.25, 0.2828]], "relaxed_in": "r²SCAN", "starting_structure": "a measured one from the Crystallography Open Database"}, "ground_state": {"method": "r²SCAN", "program": "our DFT code", "energy_above_hull_meV_per_atom": 0, "magnetic_order": "none"}, "notes_on_the_results": {"notes": ["Charges from +1 to −1 were calculated, in a supercell of 84 atoms whose images lie 9.8 Å apart. There, at one mean-value k-point, away from Γ, VASP relaxed 39 defect structures with PBEsol, and then, with r²SCAN, the best at each charge that the defect held. A relaxation stops, often at its first step in the second functional, once it is predicted to gain under 4 meV more in the first or 8 meV in the second, and that gain is counted. One that runs out of steps may have up to 50 meV left. The size correction (after Kumagai and Oba) uses a static permittivity of 12.5 to 14.5 by axis. Each of three sites of O had its own search through the charges. The numbers here are for the site O4, on which the defect costs least in r²SCAN, to within 0.05 eV, at a charge of +1. Of the four sites that O has, only three were calculated.", "VASP then relaxed the perfect cell and two of the defect's structures in HSE06, on the same lattice. The perfect cell's atoms moved by up to 0.01 Å, which gained 0.02 eV, and the defect's structures were given the same moves beforehand. The valence-band top is the perfect cell's highest level, moved by r²SCAN's step from its k-point to the true top. The gap of 3.48 eV is HSE06's by our DFT code on r²SCAN's structure, plus the 0.02 eV by which relaxing widened it at the cell's k-point.", "With r²SCAN, VASP also relaxed the states that are stable or nearly so in a larger supercell, of 168 atoms whose images lie 13.9 Å apart, and corrected them likewise. That changed their energies by −0.01 eV at +1. HSE06 wasn't run in that cell, and its energies at those charges are given the same changes.", "As the Fermi level rises through the gap, the defect's charge goes from +1 to 0. (+1/0) is shallow: no deeper state of its electron was found, and a hydrogen-like model with a calculated band mass of 0.27 free-electron masses binds it by roughly 0.021 eV. No negative state was found to be stable in the gap.", "Counting from the valence-band top, the study from r²SCAN's energies, in HSE06's gap of 3.46 eV on r²SCAN's structure, has (+1/0) shallow, about 0.021 eV from the conduction-band bottom by a hydrogen-like model.", "At a charge of +1, it has 3 In at 2.30 to 2.33 Å and 2 Sr at 2.79 Å, where O had 3 In at 2.16 Å and 2 Sr at 2.74 Å.", "In HSE06 some of the charge is in a band at a charge of 0, so that state is left out.", "The defect's own relaxation in HSE06 gained 0.01 eV at +1.", "At a charge of −1 the extra electrons spread widely from each of the search's usual starting structures that settled in PBEsol, whose conduction band lies too low. So four distorted starting structures were relaxed again at a k-point where that band lies 1.25 eV higher. None gave a settled structure with those electrons localised in the gap. A DX centre isn't ruled out.", "The levels on the other sites are only for information, and are from r²SCAN's energies in the first supercell, counted from HSE06's valence-band top. On O1 it costs 0.01 eV less in mid-gap, and has (+1/0) shallow, about 0.021 eV from the conduction-band bottom by a hydrogen-like model. On O2 it costs 0.32 eV more in mid-gap, and has (+1/0) shallow, about 0.021 eV from the conduction-band bottom by a hydrogen-like model.", "These further numbers aren't settled. A state at a charge of 0 isn't counted, since some of the charge is in a band. If it is counted, then by HSE06's own states, at +1 and 0, (+1/0) lies 0.45 eV inside the conduction band. The energy of so spread an electron depends on the cell. At its one k-point, the perfect crystal's lowest empty level lies 0.75 eV above the conduction-band bottom, and the electron gains up to 0.12 eV by exchange with itself.", "A shallow level's depth isn't the hybrid's own, since the model takes its mass and permittivity from the study in r²SCAN. HSE06 often makes so wide a gap too narrow, by a few tenths of an eV or, in the widest, by over 2 eV, so levels may lie further from one edge or both than is given, and one just inside the true gap may be missed."]}, "run_times": {"this_property": ["Our DFT code, r²SCAN single point (28 atoms, 24 k-points): 14 s on 4 vCPUs (Intel Xeon 6975P-C).", "Our DFT code, HSE06 single point with band energies (28 atoms, 24 k-points, bands at 7 k-points): 2.5 min on 16 vCPUs (AMD EPYC).", "Our DFT code, r²SCAN single point with band energies (28 atoms, 81 k-points, bands at 4 k-points): 41 s on 4 vCPUs (Intel Xeon Platinum 8259CL).", "Our DFT code, r²SCAN DFPT Γ-point phonons, permittivity and Born charges with their ground state (28 atoms, 48 k-points, further k-points of its own for the field's response): 22 min on 4 vCPUs (Intel Xeon Platinum 8259CL).", "pydefect, finite-size charge corrections, 45 runs: 2 to 4 s each on 4 vCPUs, summing to 2.2 min.", "Its runs, timed or not, include those on the perfect crystal, and the semilocal search for the defect's structures."]}}